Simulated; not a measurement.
{"material": "amorphous Mo₆₀Si₄₀", "nominal_atomic_percent": {"Mo": 60.0, "Si": 40.0}, "how_its_cells_were_made": "The learned potential PET-MAD-S 1.6 cooled 6 melts of about 100 atoms (starting temperature 2300 to 2400 K) at 25 to 27 K/ps, with its pressure corrected to DFT's, to 45% of their starting temperature, and then to 300 K in a few ps. VASP, in r²SCAN at one k-point, without spin, then relaxed each glass's atoms and volume at 0 K. So fast a quench leaves more disorder than a real glass has, and the composition may really crystallise or unmix.", "cell": "Number 3 of 6. One cell's values scatter about the glass's.", "atoms_in_the_cell": {"Mo": 60, "Si": 40}, "structure": {"method": "A learned potential's quench, relaxed in r²SCAN by VASP.", "cubic_cell_side_angstrom": 11.379, "positions_angstrom": {"Mo": [[1.53, 6.51, 3.79], [6.42, 9.89, 0.1], [4.03, 4.65, 0.78], [0.92, 6.26, 9.37], [7.58, 7.58, 1.82], [4.8, 7.35, 0.66], [8.08, 5.38, 3.67], [0.59, 11.06, 3.99], [6.72, 5.16, 0.53], [8.69, 1.85, 9.04], [6.29, 3.09, 2.01], [7.14, 6.03, 8.53], [1.99, 6.9, 1.02], [10.44, 7.16, 2.16], [2.7, 4.63, 7.7], [0.13, 10.88, 6.51], [8.84, 6.04, 6.42], [9.65, 8.61, 6.84], [10.86, 9.5, 9.43], [9.8, 4.51, 8.85], [1.35, 2.67, 0.67], [5.28, 3.75, 6.75], [7.19, 10.14, 5.94], [7.95, 8.9, 8.95], [4.92, 4.15, 9.75], [10.25, 10.05, 2.4], [4.71, 1.66, 4.5], [8.41, 7.83, 4.41], [1.89, 1.99, 3.42], [9.39, 0.95, 4.48], [5.26, 8.37, 4.84], [10.49, 0.53, 11.29], [1.59, 1.59, 7.73], [8.27, 0.69, 1.41], [9.94, 3.78, 5.62], [2.4, 9.08, 5.41], [6.19, 11.14, 8.57], [5.28, 0.42, 1.7], [4.97, 8.5, 9.54], [9.09, 3.09, 0.26], [7.36, 1.71, 6.26], [3.23, 10.59, 3.36], [6.47, 1.57, 10.96], [3.99, 4.35, 4.11], [1.78, 0.21, 10.22], [1.94, 8.69, 9.94], [7.57, 10.02, 2.96], [9.15, 6.39, 10.77], [3.85, 1.76, 8.85], [8.74, 2.94, 3.06], [11.32, 8.39, 4.76], [11.01, 4.12, 2.76], [0.04, 4.97, 0.13], [1.26, 4.23, 5.03], [6.05, 5.94, 5.34], [3.03, 7.65, 7.7], [8.92, 10.98, 7.65], [3.21, 9.58, 0.77], [9.12, 9.13, 0.25], [0.29, 6.1, 6.72]], "Si": [[3.33, 6.38, 5.55], [10.49, 5.98, 4.44], [7.88, 3.87, 7.27], [7.51, 3.94, 9.92], [2.23, 10.35, 7.91], [2.26, 4.1, 10.13], [0.36, 3.76, 7.63], [3.51, 7.83, 2.96], [5.62, 5.81, 2.74], [9.91, 1.72, 6.89], [7.02, 1.11, 3.63], [4.38, 11.06, 10.36], [11.12, 2.69, 10.0], [6.28, 2.3, 8.5], [5.34, 9.17, 2.29], [8.26, 11.14, 10.28], [4.83, 6.0, 7.97], [0.71, 8.49, 7.41], [11.27, 7.64, 11.24], [4.81, 9.49, 7.11], [3.4, 6.4, 10.12], [3.11, 2.74, 6.06], [9.48, 10.02, 4.85], [1.25, 8.9, 2.58], [9.11, 5.17, 1.49], [5.0, 0.94, 6.78], [7.03, 7.82, 6.73], [10.85, 1.44, 2.24], [6.59, 3.52, 4.59], [2.61, 0.58, 1.34], [5.49, 10.75, 4.19], [6.94, 7.48, 10.74], [2.59, 0.37, 5.58], [3.94, 2.19, 11.26], [0.59, 9.99, 0.44], [9.9, 6.98, 8.55], [10.98, 0.5, 8.82], [3.86, 2.58, 2.23], [0.3, 1.86, 5.31], [2.04, 4.57, 2.29]]}}, "density": {"method": "The volume that VASP's r²SCAN gave after the learned potential's quench.", "known_error": "Against 31 measured amorphous metals it was 3% high on average, and its root-mean-square error in a change was 9%.", "g_per_cm3": 7.75}, "resistivity": {"method": "Calculated by the Kubo–Greenwood formula, in r²SCAN without spin, by our plane-wave PAW DFT code, at 500 eV on a shifted 3×3×3 mesh. The formula's delta function is broadened to a half-width of 0.1 eV at 1/e of its height. The conductivity is averaged over the axes. The structure is VASP's relaxed one, with no thermal motion, so the temperature enters only by the Fermi function. Spin–orbit coupling, localisation beyond the cell, and a real sample's impurities, voids and surfaces are left out.", "known_error": "It narrowly missed our bar on 93 measured amorphous metals with under 40% of Mn, Fe and Co. It was about 10% low on average, and the root-mean-square error of the logarithm was 26% (32% among films), against 53% for one constant. By a split made afterwards, the 71 that are based on transition metals give 21% against 28%, with 83% of clearly different pairs in the right order, where our bar is 85%. All ten that measure over 300 µΩ cm came out at 0.4 to 0.7 of that. Only one of the 93 held nitrogen, and none was a boride or phosphide of an early transition metal.", "cautions": ["Some of these results are doubtful; see the notes after them."], "at_300_k_microohm_cm": 184.0, "at_other_broadenings_microohm_cm": {"0.05 eV": 178.0, "0.2 eV": 172.0, "0.4 eV": 162.0}, "notes_on_the_results": {"cautions": ["In this cell, the program found no broadening at which the conductivity is level at 300 K.", "Among the checked alloys that were calculated at 100 to 200 µΩ cm, one constant did as well as this method (22%), so a small difference from another such alloy may not be real."]}}, "density_of_states": {"method": "Our sums over the same levels, in r²SCAN without spin, by our plane-wave PAW DFT code, each broadened by exp(−x²/s²) with s = 0.15 eV, and counting both spins.", "known_error": "It wasn't checked against measurements. A measured Sommerfeld coefficient is larger than the bare one, by the electrons' coupling to vibrations and spins.", "at_the_fermi_level_per_ev_and_atom": 0.61}, "run_times": ["r²SCAN ground state and Kubo–Greenwood sums in our DFT code (100 atoms): 148 s on 16 vCPUs (AMD EPYC)."]}